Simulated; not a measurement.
{"defect": "interstitial H", "place": "7.1 Å into the InAs from interface 1, the upper cation-terminated (001) face of InAs under Al₂O₃", "stack": "Al₂O₃ on In-terminated InAs(001)", "series": ["interstitial H in a stack of Al₂O₃ on In-terminated InAs(001), by its depth at interface 2, the lower cation-terminated (001) face of InAs under Al₂O₃"], "model": "The clean cell has 256 atoms and is 12.2 × 12.2 Å in the plane. It repeats 16 Å of InAs and 13 Å of amorphous Al₂O₃, with no vacuum. The cell is a periodic stack of 16 Å of InAs(001), at its own r²SCAN lattice in the plane, and 13 Å of amorphous Al₂O₃, of about 3.2 g/cm³. The channel's two faces have 34 In–O and 2 In–H bonds. The film has just enough oxygen to close every shell. The learned potentials NEP89 and PET-MAD melted the film and cooled it over about 140 ps, with restraints that kept the faces' chosen bonds, the layers and a small dipole, and kept it from crystallising. It was chosen from several such quenches for a clean gap and a weak field in the channel, in r²SCAN. r²SCAN made and undid 24 defects in it, to let it settle, and relaxed its atoms and its period. A real interface has many local structures, and this is only one model.", "method": "Plane-wave PAW DFT in our DFT code, with waves that fade out about a cutoff of 510 eV and end at 561, the one k-point (¼, ¼, ¼) and 0.01 eV of Gaussian smearing. The meta-GGA r²SCAN and the screened hybrid HSE06 each relaxed all the atoms, at a fixed lattice. The learned potential PET-MAD, which knows no charge, relaxed 70 starts near this site and proposed 28 forms. Rough neutral single points, and then the relaxed states' orbitals, suggested which charges could be stable with the Fermi level between about -0.2 and 1.2 eV on HSE06's scale below. No charge past ±4 was tried, nor past ±2 in a cell that differs from the clean one only by an O atom or an added H. r²SCAN relaxed the likeliest forms, and some that were built by rule, with the charge +1, 0 or −1. In each charge that it held, it also relaxed any new form among the lowest two that another learned potential found from those forms and 32 or more distortions. That search had two rounds, whose starts and forms are counted together, repeats included. The second had more and other distortions, and handed up to twice as many forms to r²SCAN. HSE06 relaxed the lowest of them and further starts, with the charge +1, 0 or −1. Each charge's lowest state was then solved again, in every functional, with a free spin and a search for lower electronic states. A charge counts only if it stays at the defect. Its periodic images are removed by this study's own solution of Komsa and Pasquarello's model, with a Gaussian charge and a fitted dipole between layers of calculated permittivity, lined up at the far atoms. As a check, HSE06 relaxed each state again in a cell of twice the area, without that search. A layer's band edges are calculated apart, in the same functional on a k-mesh, and lined up by the potential at its inner atoms. They are the bulk material's, and lack a thin layer's confinement, though a monolayer's are those of the lone sheet. A crystal's have r²SCAN's shift from spin–orbit coupling, which nothing else has, and a glass's lie in the tails of its bands. No energy has vibrations or temperature.", "known_errors": "Against 10 measured levels of dangling bonds at Si and SiC under SiO₂, HSE06 was 0.58 eV off on average (28% of the gap). That failed our check, as it did no better between like cases than predicting no change. On Si its +1/0 levels were on average 0.31 eV too low (28%), and its 0/−1 levels 0.13 eV too high (12%). On SiC those of a C adatom over a second-layer C, which may not be the measured centre, were 2.01 eV too high (62%). Against 46 measured levels of main-group defects in bulk crystals, placed in the middle of such stacks' channels, HSE06 gave a value for 43, and was 0.13 eV off on average (7% of the gap). That missed our marks, but beat predicting no change between like cases. Against 24 measured levels of transition metals placed likewise, HSE06 was 0.18 eV off on average (13% of the gap). That passed our check. Against 9 measured levels in insulators, which are less surely assigned, HSE06 gave a value for 7, and was 0.54 eV off on average (8% of the insulator's calculated gap), mostly too low. That missed our marks, but beat predicting no change between like cases. Against 36 measured valence offsets at insulators, HSE06 was 0.73 eV off on average (36% of their size), mostly too low. That missed our marks, but beat predicting no change between like cases. HSE06's isotropic hyperfine couplings were a median of 22% from 9 measured ones. That missed our marks, but beat predicting no change between like cases. This stack's HSE06 barrier for holes from InAs into amorphous Al₂O₃, as a mean over its interfaces, is 0.59 eV (22%) under the median of 2 laboratories' measurements. This stack's HSE06 barrier for electrons from the valence edge of InAs into amorphous Al₂O₃, as a mean over its interfaces, is 0.10 eV (3%) under the median of 2 laboratories' measurements. A 4×4 k-mesh moved r²SCAN's formation energies of seven defects by up to 0.03 eV (about 1%) in a stack on Si that is 12 Å wide, and a Si vacancy's by 0.18 eV (about 5%) in one of 11 Å. The search for forms had one round unless the method says two, and it can miss a lower one, above all in a glass. After one round, a harder search put some charge over 0.1 eV lower in r²SCAN in 18 of 70 random defects, by 0.55 eV on average (19% of those formation energies) and up to 1.3. After two, a third round did so in 8 of 50 others, by 0.47 eV on average (23% of those formation energies) and up to 1.0. A state with fewer than two unpaired electrons had our DFT code's light search for lower electronic states, and its standard one lowered none of 180 such states. In 139 defects, VASP's r²SCAN levels on the same structures differed by 0.02 eV on average (0.8% of the first layer's HSE06 gap).", "notes": ["In charge −1 it lies 5.4 Å into the InAs from interface 1, the upper cation-terminated (001) face of InAs under Al₂O₃.", "At a level outside the gap of InAs, one of the two charges would in time give its carrier to those bands. It stays at the defect here, since this thin cell's gap is wider or its own atoms hold it."], "conventions": "Edges, levels and orbitals count from each functional's own valence edge of InAs, where that layer comes nearest to the defect. A formation energy has the Fermi level there, and exchanges atoms with H₂ molecules. Atoms keep their numbers in the clean stack. The near atoms' places count from the defect's centre, with z across the layers. Each is at its periodic image nearest that, so a bond may cross the cell's edge. An IAO charge is an atom's charge in our DFT code's intrinsic atomic orbitals. A distortion includes any shift of whole layers against each other, which so small a cell can exaggerate.", "band_edges_eV": {"HSE06": {"InAs": {"valence": 0.0, "conduction": 0.25}, "amorphous Al₂O₃": {"valence": -2.37, "conduction": 3.07}}, "HISS": {"InAs": {"valence": 0.0, "conduction": 0.55}, "amorphous Al₂O₃": {"valence": -2.88, "conduction": 3.62}}, "TASK": {"InAs": {"valence": 0.0, "conduction": 0.57}, "amorphous Al₂O₃": {"valence": -1.9, "conduction": 4.22}}, "r²SCAN": {"InAs": {"valence": 0.0, "conduction": -0.02}, "amorphous Al₂O₃": {"valence": -1.77, "conduction": 2.6}}}, "lowest held charges as the Fermi level rises through the gap of InAs": {"HSE06": ["+1"], "HISS": ["+1"], "TASK": ["+1"], "r²SCAN": ["+1"]}, "charge_transition_levels": [{"charges": "+1/0", "eV": {"HSE06": 1.34, "HISS": 1.57, "TASK": 1.32, "r²SCAN": 1.09}, "against InAs": {"over the conduction edge": ["HSE06", "HISS", "TASK", "r²SCAN"]}, "in_HSE06": {"both_charges_can_be_the_lowest": false, "mass_weighted_distortion_angstrom_root_u": 9.2, "note": "The two charges differ in their bonds, so the distortion and any relaxation energy include that rebonding, which may have a barrier.", "from the edges of InAs, eV": {"over_valence": 1.34, "under_conduction": -1.09}, "from the edges of amorphous Al₂O₃, eV": {"over_valence": 3.7, "under_conduction": 1.74}, "at the fixed atoms of charge 0": {"vertical_level_eV": 0.58, "relaxation_energy_eV": 0.76}, "eV in a cell of twice the area": 1.3}}, {"charges": "+1/−1", "eV": {"HSE06": 0.91, "HISS": 1.09, "TASK": 0.78, "r²SCAN": 0.68}, "against InAs": {"over the conduction edge": ["HSE06", "HISS", "TASK", "r²SCAN"]}, "in_HSE06": {"both_charges_can_be_the_lowest": true, "mass_weighted_distortion_angstrom_root_u": 12.4, "note": "The two charges differ in their bonds, so the distortion and any relaxation energy include that rebonding, which may have a barrier.", "from the edges of InAs, eV": {"over_valence": 0.91, "under_conduction": -0.66}, "from the edges of amorphous Al₂O₃, eV": {"over_valence": 3.28, "under_conduction": 2.16}, "eV in a cell of twice the area": 0.89}}, {"charges": "0/−1", "eV": {"HSE06": 0.48, "HISS": 0.61, "TASK": 0.25, "r²SCAN": 0.27}, "against InAs": {"over the conduction edge": ["HSE06", "HISS", "r²SCAN"], "in the gap": ["TASK"]}, "in_HSE06": {"both_charges_can_be_the_lowest": false, "mass_weighted_distortion_angstrom_root_u": 10.3, "note": "The two charges differ in their bonds, so the distortion and any relaxation energy include that rebonding, which may have a barrier.", "from the edges of InAs, eV": {"over_valence": 0.48, "under_conduction": -0.24}, "from the edges of amorphous Al₂O₃, eV": {"over_valence": 2.85, "under_conduction": 2.59}, "eV in a cell of twice the area": 0.49}}], "U = E(q+1) + E(q−1) − 2E(q), in eV, by q": {"0": {"HSE06": -0.85, "HISS": -0.97, "TASK": -1.06, "r²SCAN": -0.81}}, "charge_states": [{"charge": "+1", "formation_energy_eV": {"HSE06": 0.46, "HISS": 0.33, "r²SCAN": 0.65}, "in_HSE06": {"net_spin_moment_mu_B": 0, "atoms": [{"atom": "H257", "bonds_angstrom": {"As48": 1.528}, "iao_charge": -0.05}, {"atom": "As48", "bonds_angstrom": {"H257": 1.528, "In40": 2.663, "In35": 2.677, "In51": 2.678}, "bond_angles_degrees": [98.5, 101.7, 105.7, 113.8, 116.1, 117.5], "iao_charge": -0.07, "iao_charge_in_the_clean_stack": -0.26}, {"atom": "In56", "bonds_angstrom": {"As63": 2.588, "As64": 2.59, "As47": 2.598}, "bond_angles_degrees": [116.1, 119.3, 119.7], "iao_charge": 0.37, "iao_charge_in_the_clean_stack": 0.27}], "new_bonds_angstrom": {"As48–H257": 1.53}, "broken_bonds_angstrom": {"As48–In56": 3.68}, "largest_move_of_a_host_atom_angstrom": {"within 5 Å": 0.62, "beyond": 0.09}, "included_correction_for_periodic_images_eV": 0.05, "near_atoms_angstrom": {"H257": [-1.83, -0.4, -0.68], "As48": [-0.94, -1.39, -1.43], "In51": [0.36, -2.77, 0.46], "As59": [1.93, -1.13, 1.75], "In35": [0.48, 0.37, -2.86], "As43": [1.87, 1.91, -1.21], "As64": [-1.13, 1.98, 1.92], "In56": [-3.05, 0.71, 0.74], "In67": [0.47, 0.36, 3.3], "In49": [0.34, 3.45, 0.3], "In52": [3.45, 0.47, 0.34], "As41": [1.88, -4.2, -1.13], "As32": [-1.15, 1.93, -4.2], "In40": [-2.72, -2.75, -2.86], "As62": [-1.24, -4.24, 2.0], "As63": [-4.27, -1.2, 1.99], "As47": [-4.28, 2.01, -1.14]}}, "change of HSE06's formation energy in a cell of twice the area, eV": 0.03, "higher_forms_without_the_electronic_search": {"r²SCAN": [{"eV_higher": 0.36, "net_spin_moment_mu_B": 0, "new_bonds_angstrom": {"As48–H257": 1.53}, "broken_bonds_angstrom": {"In40–As48": 3.25}}]}}, {"charge": "0", "formation_energy_eV": {"HSE06": 1.8, "HISS": 1.9, "r²SCAN": 1.74}, "in_HSE06": {"net_spin_moment_mu_B": 1, "atoms": [{"atom": "H257", "bonds_angstrom": {"As48": 1.562}, "iao_charge": -0.02}, {"atom": "In40", "bonds_angstrom": {"As31": 2.662, "As45": 2.678, "As30": 2.683}, "bond_angles_degrees": [106.0, 109.4, 114.9], "iao_charge": 0.19, "iao_charge_in_the_clean_stack": 0.27}, {"atom": "As48", "bonds_angstrom": {"H257": 1.562, "In56": 2.672, "In51": 2.676, "In35": 2.686}, "bond_angles_degrees": [80.7, 80.8, 82.0, 115.6, 118.5, 118.9], "iao_charge": -0.16, "iao_charge_in_the_clean_stack": -0.26}], "new_bonds_angstrom": {"As48–H257": 1.56}, "broken_bonds_angstrom": {"In40–As48": 3.06}, "largest_move_of_a_host_atom_angstrom": {"within 5 Å": 0.47, "beyond": 0.04}, "hirshfeld_spins": {"In40": 0.27, "H257": 0.08, "As48": 0.07, "As30": 0.06}, "hyperfine_couplings_MHz": [{"atom": "In40", "isotope": "In-115", "isotropic": 3389.2, "principal_values": [3308.0, 3311.3, 3548.3]}, {"atom": "As30", "isotope": "As-75", "isotropic": 211.4, "principal_values": [192.5, 195.8, 245.9]}, {"atom": "H257", "isotope": "H-1", "isotropic": 241.1, "principal_values": [240.6, 241.4, 241.4]}, {"atom": "As31", "isotope": "As-75", "isotropic": 196.4, "principal_values": [178.9, 183.4, 226.9]}], "localised_orbitals": [{"eV": 0.63, "spin": "up", "filling": 1.0, "share_on_the_near_atoms": 0.51, "largest_shares": {"In40": 0.25, "H257": 0.09, "As48": 0.07, "As30": 0.07}}], "included_correction_for_periodic_images_eV": 0.0, "near_atoms_angstrom": {"H257": [0.0, 0.0, 0.0], "As48": [-0.9, -0.89, -0.91], "In56": [-2.81, 0.43, 0.42], "In51": [0.34, -2.81, 0.47], "As59": [1.95, -1.17, 1.77], "In35": [0.44, 0.39, -2.85], "As64": [-1.19, 1.93, 1.88], "As43": [1.89, 1.93, -1.23], "In67": [0.45, 0.36, 3.24], "In49": [0.33, 3.41, 0.32], "In52": [3.43, 0.45, 0.33], "In40": [-2.63, -2.63, -2.74], "As41": [1.87, -4.21, -1.13], "As32": [-1.17, 1.95, -4.22], "As63": [-4.24, -1.17, 1.94], "As47": [-4.27, 1.98, -1.13], "As62": [-1.24, -4.28, 2.01], "As45": [-4.2, -4.15, -1.19], "As31": [-4.27, -1.07, -4.14], "As30": [-1.05, -4.22, -4.23]}}, "change of HSE06's formation energy in a cell of twice the area, eV": -0.01, "higher_forms_without_the_electronic_search": {"r²SCAN": [{"eV_higher": 0.26, "net_spin_moment_mu_B": 1, "new_bonds_angstrom": {"In51–H257": 1.96}}]}}, {"charge": "−1", "formation_energy_eV": {"HSE06": 2.28, "HISS": 2.51, "r²SCAN": 2.01}, "in_HSE06": {"net_spin_moment_mu_B": 0, "atoms": [{"atom": "H257", "bonds_angstrom": {"In51": 1.909}, "iao_charge": -0.24}], "new_bonds_angstrom": {"In51–H257": 1.91}, "largest_move_of_a_host_atom_angstrom": {"within 5 Å": 0.54, "beyond": 0.11}, "included_correction_for_periodic_images_eV": 0.05, "near_atoms_angstrom": {"As48": [-1.18, -1.14, -1.36], "H257": [-1.17, -1.22, 1.67], "In51": [-0.03, -2.38, 0.67], "In56": [-2.59, 0.26, 0.39], "In35": [0.39, 0.36, -2.82], "As59": [2.02, -1.14, 1.75], "As64": [-1.15, 1.93, 1.85], "As43": [1.87, 1.9, -1.22], "In67": [0.46, 0.33, 3.21], "In49": [0.34, 3.43, 0.31], "In52": [3.48, 0.47, 0.31], "As41": [1.73, -4.04, -0.97], "As47": [-4.19, 1.93, -1.07], "In40": [-2.7, -2.68, -2.82], "As63": [-4.23, -1.16, 1.91], "As32": [-1.16, 1.97, -4.22], "As62": [-1.23, -4.35, 2.01]}}, "change of HSE06's formation energy in a cell of twice the area, eV": -0.01, "higher_forms_without_the_electronic_search": {"r²SCAN": [{"eV_higher": 0.55, "net_spin_moment_mu_B": 0, "new_bonds_angstrom": {"As48–H257": 1.57}}]}}], "agreement_of_the_functionals": {"formation_energies_of_one_sign": "3 of 3"}, "run_times": ["r²SCAN relaxation in our DFT code (256 atoms): 126 s on 16 vCPUs (AMD EPYC).", "search of the defect's forms with the learned potential PET-MAD, 2 runs (257 atoms): 301 to 512 s each on 16 vCPUs (AMD EPYC).", "r²SCAN single point with a search for lower states in our DFT code (256 atoms): 169 s on 32 vCPUs (Intel Xeon).", "r²SCAN rough single points on the proposed forms in our DFT code, 5 runs (257 atoms): 104 to 235 s each on 16 vCPUs (AMD EPYC 9755).", "r²SCAN relaxation in our DFT code, 21 runs (257 atoms): 13 to 29 s each on one H100.", "relaxations with a learned potential, and not DFT, 6 runs (257 atoms): 7 to 12 s each on one shared H100.", "r²SCAN single point with a search for lower states in our DFT code, 3 runs (257 atoms): 14 to 18 s each on one H100.", "HSE06 relaxation in our DFT code, 9 runs (256 to 513 atoms): 19 to 136 s each on one H100.", "HSE06 single point with a search for lower states in our DFT code (256 atoms): 52 s on one H200.", "HSE06 single point with a search for lower states in our DFT code, 4 runs (257 atoms): 49 to 61 s each on one H100.", "HISS single point with a search for lower states in our DFT code, 3 runs (257 atoms): 63 to 67 s each on one H100.", "HISS single point with a search for lower states in our DFT code (256 atoms): 79 s on one H200.", "TASK single point with a search for lower states in our DFT code, 3 runs (257 atoms): 15 to 20 s each on one H100.", "TASK single point with a search for lower states in our DFT code (256 atoms): 122 s on 32 vCPUs (AMD EPYC).", "HSE06 relaxation in our DFT code (512 atoms): 60 s on one H200."]}